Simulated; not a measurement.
{"formula": "Na3PdIn2O6", "space_group": "C2/m", "property": "band gap", "method": {"name": "HSE06, without phonons or spin–orbit coupling", "program": "dft", "known_error": "In our one test on a magnet of a 4d or 5d metal HSE06's gap was about 2 eV wider than the measured one, and in 44 magnetic insulators of 3d metals it missed by 0.7 eV on average."}, "notes": ["Whether the gap is direct is judged in the zone of the magnetic cell, which is twice as large as the crystal's primitive cell and folds its bands.", "HSE06 with spin–orbit coupling isn't set up here for magnets.", "Spin–orbit coupling, which is left out, may change this gap.", "The remaining notes are on the crystal's structure and ground state.", "r²SCAN can choose the wrong magnetic order, or give one to a crystal that really has none."], "values": {"band_gap_eV": 2.04, "gap_type": "indirect", "least_direct_gap_eV": 2.12, "band_gap_with_spin_orbit_eV": null, "sizes_of_the_largest_moments_within_atomic_spheres_μB": {"Pd": 0.56, "O": 0.1}}, "structure": {"cell": {"a": 5.514, "b": 9.731, "c": 5.664, "beta": 108.07}, "sites": [["Na", "2a", 0, 0, 0], ["Na", "4g", 0, 0.3376, 0], ["Pd", "2d", 0, 0.5, 0.5], ["In", "4h", 0, 0.1693, 0.5], ["O", "4i", 0.2512, 0, 0.7021], ["O", "8j", 0.2409, 0.3331, 0.7198]], "relaxed_in": "r²SCAN", "starting_structure": "a calculated one from the Alexandria database"}, "ground_state": {"method": "r²SCAN", "program": "dft", "energy_above_hull_meV_per_atom": 50, "band_gap_eV": 0.73, "magnetic_order": "antiferromagnetic"}, "run_times": {"this_property": ["HSE06 single point with band energies (24 atoms, 30 k-points, bands at 8 k-points, spin-polarised): 37 s on 16 vCPUs (AMD EPYC)."]}}